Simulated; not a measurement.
{"material": "amorphous HfAl₂O₅", "defect": "Sb in place of Hf", "method": "These results are calculated by density functional theory, in the hybrid HSE06 unless a key names another functional. The film is modelled by 6 periodic cells, with no surface, which were chosen from 8 for a low energy and a wide gap. First the learned potential PET-MAD-S 1.6 quenched them from the melt at about 70 K/ps, with springs to keep hot anions from pairing. r²SCAN then aged each by keeping whichever of over 100 local disturbances lowered it, and r²SCAN+rVV10 relaxed it to zero stress. Plain r²SCAN then relaxed its atoms once more. Each site is a random Hf atom of a cell. The film only relaxes about the defect, and isn't melted or annealed with it, so an impurity that was there during growth may be bonded otherwise. Our plane-wave PAW DFT code relaxed each charge at fixed volume and spin, first in r²SCAN (500 eV) from distorted starts and from the neighbouring charges' structures, and then in HSE06 (450 eV) from the best of those, at the k-point (¼, ¼, ¼), with Γ too for the band edges. Spin–orbit coupling and zero-point motion are left out. Charged cells have Kumagai and Oba's correction, and vertical levels that of Gake et al., both in our own code, with the film's dielectric constants from perturbation theory in r²SCAN, at Γ in one to three of its cells.", "known_error": "In our tests, mostly on vacancies, H and main-group guests in oxides and nitrides, a site's thermodynamic level in HSE06 moved by 0.05 eV in VASP at the same structures (root mean square), by 0.2 in a cell four times as large, and by 0.2 with 60% more starts, which moved a mean of six sites by 0.1. Most hardly moved, and a few by 1 eV or more. Those starts moved HSE06's vertical levels by 0.4 eV, and formation energies in both HSE06 and r²SCAN by 0.2, apart from two sites in Si₃N₄. Where we compared them, HSE06's gaps of such cells lay from about 1.5 eV under measured ones (SiO₂ and AlN) to about 1 over (Nb₂O₅), so whether a level near an edge is in a real film's gap isn't settled.", "check_against_measurements": "In HSE06, eleven vertical levels in amorphous oxides were 0.9 eV from measured absorption, photoemission and detrapping energies (root mean square), which misses our bar of 0.6, though an absorption also has the attraction that these leave out. The error in a change was 1.2 eV, against 2.1 for predicting none. HSE06's thermodynamic levels in two silicate glasses failed against redox potentials in melts: under 80% of pairs were in order, and changes were worse than predicting none. A melt compensates each charge and these cells don't, and the errors follow the defect's charge, by about 1 eV for each unit.", "definitions": "A level is the Fermi level at which two relaxed charges are equal in energy, whatever barrier lies between them. A vertical level keeps the atoms of its first charge, and has no attraction between electron and hole. Each method's edges are its own highest filled and lowest empty levels of the same cell with nothing added. They can be tail states, and they and the film's own traps can lie on the miscoordinated atoms that a fast quench leaves. U is the level at which a charge gains an electron less that at which it loses one. It is given only at sites where every carrier is on or beside the defect, and the spin on the Sb changes in both steps with no bond between anions made or broken, so its mean needn't be the difference of the mean levels. A carrier counts as spread if under about half of it lies in a sphere of 15 atoms' volume. So small a cell can't hold a shallow, hydrogen-like state. A state with no unpaired electron is spin-restricted. Each method has its own state of each charge, which is the lowest that it found, except that one with a spread carrier has to be 0.7 eV lower to count, and one with a carrier trapped elsewhere 0.5 eV. Charges that weren't tried can be lower, as the film itself can trap further carriers. A bond is any contact within 0.45 Å of the covalent radii's sum that no third atom bridges at over 80°. Formation energies have the Fermi level at the method's own valence edge, and exchange atoms with rhombohedral Sb and hcp Hf. They leave out what the glass itself gained, where undoing the defect shows a gain. If the Sb held all the change, its formal valence would be the charge plus 4. An atom's spin or share is that in its Voronoi cell.", "charges_tried": ["+1", "0", "−1"], "site": "4 of 6", "place_angstrom": [10.09, 3.58, 8.93], "bonds_of_the_Hf_that_was_there_in_r2scan": "O at 2.06, O at 2.06, O at 2.07, O at 2.12, O at 2.18, O at 2.21, O at 2.23 Å", "the_host_cells_atoms_by_number_of_bonds_in_r2scan": {"Al": {"4": 11, "5": 14, "6": 3}, "Hf": {"5": 1, "6": 5, "7": 7, "8": 1}, "O": {"3": 56, "4": 14}}, "structure_before_relaxing_made_from_the_r2scan_host": {"lattice_angstrom": [[10.934, -0.14, -0.253], [-0.141, 10.723, 0.307], [-0.256, 0.307, 10.741]], "positions_angstrom": {"Al1": [0.9, 2.64, 5.91], "Al2": [6.84, 1.38, 4.79], "Al3": [3.0, 7.56, 7.32], "Al4": [10.13, 5.94, 3.9], "Al5": [8.46, 6.09, 8.1], "Al6": [3.9, 10.09, 0.85], "Al7": [1.89, 6.0, 2.63], "Al8": [7.35, 5.9, 5.12], "Al9": [3.39, 3.3, 1.44], "Al10": [8.33, 7.01, 1.86], "Al11": [2.04, 9.38, 3.43], "Al12": [5.08, 3.22, 9.23], "Al13": [4.95, 5.26, 10.71], "Al14": [5.94, 6.22, 2.27], "Al15": [8.97, 0.22, 1.01], "Al16": [9.82, 8.04, 5.86], "Al17": [10.55, 1.04, 7.69], "Al18": [1.89, 9.73, 9.58], "Al19": [10.2, 8.96, 8.16], "Al20": [4.28, 7.53, 0.59], "Al21": [4.8, 0.83, 2.6], "Al22": [3.01, 4.69, 5.43], "Al23": [5.06, 3.91, 3.64], "Al24": [5.84, 6.25, 7.98], "Al25": [6.7, 0.94, -0.03], "Al26": [0.56, 5.75, 6.93], "Al27": [4.24, 2.04, 6.36], "Al28": [8.37, 3.32, 3.87], "Hf29": [4.0, 7.22, 4.4], "Hf30": [5.2, 9.39, 6.72], "Hf31": [0.33, 3.38, 2.32], "Hf32": [2.12, 2.41, 9.11], "Hf33": [7.44, 0.82, 7.65], "Hf34": [1.56, 6.05, 10.22], "Hf35": [10.25, 0.5, 3.95], "Hf36": [8.27, 3.82, 0.59], "Hf37": [10.69, 8.16, 0.79], "Hf38": [6.69, 8.68, 10.14], "Hf39": [0.94, 0.61, 0.81], "Hf40": [7.44, 9.19, 4.22], "Hf41": [1.86, 10.45, 6.56], "O42": [3.47, 10.21, 2.67], "O43": [1.66, 6.58, 8.1], "O44": [9.22, 10.41, 8.23], "O45": [0.13, 1.85, 9.86], "O46": [1.21, 11.11, 8.51], "O47": [4.93, 4.64, 1.82], "O48": [6.63, 3.05, 3.89], "O49": [6.11, 0.31, 3.58], "O50": [8.25, 7.4, 5.01], "O51": [1.39, 4.44, 6.02], "O52": [7.1, 5.65, 6.84], "O53": [1.16, 10.37, 4.58], "O54": [1.91, 2.19, 1.54], "O55": [6.97, 10.4, 6.09], "O56": [7.01, 7.81, 2.64], "O57": [2.44, 1.8, 5.98], "O58": [3.19, 5.27, 3.77], "O59": [5.22, 0.73, 0.87], "O60": [6.11, 3.84, 10.69], "O61": [9.22, 3.45, 2.39], "O62": [10.06, 10.07, 0.39], "O63": [6.19, 1.78, 9.06], "O64": [8.75, 7.68, 0.3], "O65": [9.27, 7.61, 7.56], "O66": [0.29, 8.8, 9.83], "O67": [1.02, 6.71, 1.07], "O68": [3.43, 6.35, 10.47], "O69": [-0.01, 1.0, 6.14], "O70": [8.74, 4.92, 4.53], "O71": [2.76, 9.15, 8.17], "O72": [6.19, 1.91, 6.39], "O73": [0.29, 9.06, 6.97], "O74": [4.41, 7.23, 2.35], "O75": [7.53, 10.19, 0.2], "O76": [0.53, 2.8, 7.7], "O77": [6.3, 9.81, 8.47], "O78": [2.5, 0.6, 10.35], "O79": [4.18, 0.24, 6.24], "O80": [8.42, 4.79, 9.39], "O81": [3.49, 6.19, 6.14], "O82": [5.21, 9.02, 0.2], "O83": [3.61, 3.36, 10.44], "O84": [7.11, 7.07, 8.9], "O85": [5.04, 4.98, 8.83], "O86": [10.49, 1.15, 1.88], "O87": [10.36, 3.62, 0.23], "O88": [-0.1, 6.77, 5.61], "O89": [3.15, 8.67, 5.77], "O90": [0.32, 2.59, 4.22], "O91": [8.98, 2.14, 7.96], "O92": [8.61, 1.71, 4.59], "O93": [10.08, 5.15, 7.61], "O94": [7.62, 5.42, 1.79], "O95": [0.99, 9.52, 2.05], "O96": [8.11, 1.76, 0.65], "O97": [5.64, 8.34, 5.02], "O98": [4.2, 2.47, 2.83], "O99": [4.32, 3.54, 5.32], "O100": [2.15, 4.62, 1.44], "O101": [9.31, 9.54, 5.07], "O102": [4.77, 7.62, 7.74], "O103": [9.88, 7.18, 2.62], "O104": [5.92, 6.62, 0.36], "O105": [5.86, 5.68, 4.08], "O106": [2.15, 7.62, 3.52], "O107": [1.23, 4.25, 9.55], "O108": [3.85, 2.57, 8.04], "O109": [8.52, 10.3, 2.91], "O110": [0.46, 5.19, 3.32], "O111": [2.63, 8.92, 11.02], "Sb112": [10.09, 3.58, 8.93]}}, "gap_in_hse06_ev": 5.54, "gap_in_r2scan_ev": 4.41, "levels": [{"charges": "+1/0", "above_valence_edge_in_hse06_ev": 3.54, "below_conduction_edge_in_hse06_ev": 2.0, "above_valence_edge_in_r2scan_ev": 2.67}, {"charges": "0/−1", "above_valence_edge_in_hse06_ev": 2.9, "below_conduction_edge_in_hse06_ev": 2.64, "above_valence_edge_in_r2scan_ev": 2.11}, {"charges": "+1/−1", "above_valence_edge_in_hse06_ev": 3.22, "below_conduction_edge_in_hse06_ev": 2.32, "above_valence_edge_in_r2scan_ev": 2.39}], "vertical_levels": [{"from_charge": "+1", "to_charge": "0", "above_valence_edge_in_hse06_ev": 5.0, "below_conduction_edge_in_hse06_ev": 0.54}, {"from_charge": "0", "to_charge": "+1", "above_valence_edge_in_hse06_ev": 1.95, "below_conduction_edge_in_hse06_ev": 3.59}, {"from_charge": "0", "to_charge": "−1", "above_valence_edge_in_hse06_ev": 4.32, "below_conduction_edge_in_hse06_ev": 1.21}, {"from_charge": "−1", "to_charge": "0", "above_valence_edge_in_hse06_ev": 1.55, "below_conduction_edge_in_hse06_ev": 3.99}], "u_by_charge_in_hse06_ev": {"0": -0.64}, "states_in_hse06": [{"charge": "+1", "unpaired_electrons": 0, "lowest_of_the_charges_tried_at_fermi_levels": "below 3.22 eV", "formation_energy_in_r2scan_ev": 5.84, "correction_included_in_hse06_ev": 0.05, "bonds_of_the_added_Sb": "O at 1.98, O at 1.99, O at 2.00, O at 2.06, O at 2.07, O at 2.12, O at 2.15 Å", "unpaired_electrons_tried_in_either_method": [0], "starts": {"HSE06": 1, "r²SCAN": 7}, "largest_force_ev_per_angstrom": 0.019}, {"charge": "0", "unpaired_electrons": 1, "carriers": "on or beside the defect", "formation_energy_in_r2scan_ev": 8.5, "bonds_of_the_added_Sb": "O at 2.02, O at 2.11, O at 2.14, O at 2.17, O at 2.21, O at 2.26, O at 2.31 Å", "atoms_with_most_spin": [{"atom": "Sb112", "spin": 0.31}, {"atom": "O91", "spin": 0.14, "from_the_added_atom_angstrom": 2.1, "bonds": "Al at 1.91, Hf at 2.05, Sb at 2.11 Å"}, {"atom": "O87", "spin": 0.12, "from_the_added_atom_angstrom": 2.2, "bonds": "Hf at 2.08, Hf at 2.13, Sb at 2.17 Å"}, {"atom": "O80", "spin": 0.1, "from_the_added_atom_angstrom": 2.1, "bonds": "Al at 1.82, Hf at 2.11, Sb at 2.14 Å"}], "unpaired_electrons_tried_in_either_method": [1], "starts": {"HSE06": 1, "r²SCAN": 11}, "largest_force_ev_per_angstrom": 0.029, "relaxed_positions_of_atoms_that_moved_over_0.15_angstrom": {"O87": [10.37, 3.8, 0.27]}}, {"charge": "−1", "unpaired_electrons": 0, "carriers": "on or beside the defect", "lowest_of_the_charges_tried_at_fermi_levels": "above 3.22 eV", "formation_energy_in_r2scan_ev": 10.61, "correction_included_in_hse06_ev": 0.23, "bonds_of_the_added_Sb": "O at 2.02, O at 2.12, O at 2.20, O at 2.32, O at 2.46 Å", "unpaired_electrons_tried_in_either_method": [0, 2], "starts": {"HSE06": 2, "r²SCAN": 19}, "largest_force_ev_per_angstrom": 0.029, "relaxed_positions_of_atoms_that_moved_over_0.15_angstrom": {"Hf34": [1.49, 5.95, 10.3], "O45": [0.19, 1.65, 9.82], "O80": [8.29, 4.97, 9.39], "O87": [10.43, 4.21, 0.42], "O91": [8.97, 2.08, 7.63], "O93": [9.97, 5.11, 7.5], "O96": [8.22, 1.83, 0.57], "Sb112": [9.9, 3.57, 8.82]}}]}